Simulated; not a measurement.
{"material": "amorphous SiO₂/largely crystalline HfO₂ with an oxide layer of 50% Ba and 50% Ga", "family": "dipole layers between amorphous silica and largely crystalline hafnia", "design": {"dopant": "Ga", "codopant": "Ba", "share": 50}, "added_cations_1e14_per_cm2": {"Ba": 3.63, "Ga": 3.63}, "method": "Learned potentials made this structure. NEP89 quenched the two films, and PET-MAD relaxed them, and then, with every mass set to 25 u, melted the middle of the stack at 5000 K, held it at 3200 K for 4.5 ps, cooled it to 1400 K in 9 ps and then to 100 K, and relaxed it. r²SCAN at 500 eV (PAW, Γ point, dipole correction) then relaxed it for up to 12 steps, towards 0.12 eV/Å. Atoms tagged 0 stayed where the potentials put them, and those tagged 2 moved as one body. The undoped stacks' and crystalline oxides' values were calculated beforehand in the DFT code, with the same PAW files. A threshold shift is the vacuum step of a blank, which is the same stack with a layer of HfO₂, less this stack's.", "check_against_measurements": "This method missed its check: for six elements, differences between mean shifts were 0.32 V off, where 0.25 was allowed and predicting no change gives 0.44. That supports a large change's direction, and not its size. The other quantities are unchecked. No measured shift was compared for Ba. No measured shift was compared for Ga.", "limits": "There is no silicon channel, gate metal or fixed charge, and the layer was put at the interface by hand. The potentials have no explicit long-range electrostatics. PET-MAD's energies favour large dipoles more than r²SCAN's do, so it probably exaggerates differences between layers. The slab's free faces can set its gap. The melt's height is fixed by an assumed volume for each oxide, which the added thickness mostly repeats.", "note": "This is one small glass. Its step scatters from glass to glass by 0.6 to 1.2 V, depending on the layer, so only the mean of many is a prediction. A state's shares are as the DFT code divides it among the atoms, and another division would give other shares.", "zero_of_the_shifts": "The blank only adds HfO₂ to HfO₂, which should shift nothing, yet its vacuum step lies 0.26 ± 0.05 V from that of the stack with no layer, for an unknown cause. So the zero of these shifts is unsure by about that much, and those from the blank were mostly more negative than the measured ones.", "threshold_shift_of_all_cells_V": {"mean": -0.695, "standard_error": 0.082, "cells": 128, "mean_from_the_stack_with_no_layer": -0.43}, "r2SCAN": {"vacuum_step_hafnia_less_silica_eV": -1.851, "slab_gap_eV": 3.888, "highest_filled_state_shares": {"O": 0.95, "Si": 0.04, "Hf": 0.0, "Ba": 0.0, "Ga": 0.0}, "lowest_empty_state_shares": {"O": 0.45, "Si": 0.0, "Hf": 0.42, "Ba": 0.05, "Ga": 0.07}, "threshold_shift_V": 0.229, "largest_force_left_eV_per_angstrom": 0.053, "dopants": {"Ba": {"effective_coordination_number": 5.56, "oxygen_bond_angstrom": 2.756, "share_of_its_oxygens_on_Si": 0.39, "share_of_its_oxygens_on_Hf": 0.61}, "Ga": {"effective_coordination_number": 4.06, "oxygen_bond_angstrom": 1.865, "share_of_its_oxygens_on_Si": 0.21, "share_of_its_oxygens_on_Hf": 0.64}}, "Si_O_Si_bridges": 46, "oxygens_on_one_Si": 5, "O_O_bonds": 0}, "structure_from_the_learned_potentials": {"cell_angstrom": [10.5, 10.5, 29.0], "elements": "O Si O Si O O O Si Si Si Si O O O O O O O Si O O O O O O O O Si Si O O O Si Si Si Si O O O O O Si O Si Si O O Si O O O Si Si Si O O Si O O O O O O O O O O Si Si O O Si O O O O Hf O Hf O Hf O O O O O O O Hf O O O O Hf O Hf Hf Hf Hf Hf O O O O O O O O Hf Hf O O O O O O O O Hf Hf O O Hf O Hf O O Hf O Hf O Hf O O Hf O Hf O Hf Hf O Hf O O O O O O O Ba Ga Ga O O Ga O Ba O Ga Ba O Ba", "tags": "111000110111011110001100110111010010110011110001111000000001000001000001122112111111121221121221221122221211112111222112122222222112112122121122111111111111111111", "positions_angstrom": [[7.907, 6.286, 12.521], [3.648, 2.307, 11.9], [6.709, 2.459, 9.999], [8.991, 2.382, 6.335], [5.299, 9.043, 7.234], [9.316, 6.219, 5.249], [8.411, 7.599, 17.609], [8.834, 0.487, 11.571], [4.609, 7.704, 7.817], [2.342, 5.132, 12.513], [6.644, 2.52, 11.622], [1.82, 0.329, 10.494], [9.418, 9.768, 7.596], [10.368, 0.747, 11.957], [7.232, 5.432, 9.911], [3.14, 6.331, 11.701], [4.238, 5.131, 9.641], [3.86, 3.095, 8.122], [1.38, 1.75, 6.694], [6.755, 5.609, 5.241], [3.301, 3.782, 12.492], [4.446, 7.661, 9.459], [10.026, 8.776, 5.248], [5.055, 3.831, 5.982], [6.78, 4.068, 12.132], [8.671, 0.779, 9.955], [8.08, 2.36, 7.689], [4.291, 6.463, 10.566], [0.742, 5.346, 10.199], [1.33, 6.871, 10.086], [10.437, 7.407, 7.446], [1.136, 0.01, 13.896], [5.292, 5.45, 5.915], [2.692, 6.386, 6.266], [2.725, 1.046, 9.419], [8.342, 5.941, 8.874], [5.573, 6.45, 11.539], [9.74, 5.419, 9.602], [0.071, 2.704, 6.607], [8.96, 0.892, 5.63], [1.741, 4.298, 9.47], [1.433, 0.186, 12.158], [0.904, 4.866, 11.761], [0.682, 8.068, 10.999], [9.948, 10.167, 6.098], [8.339, 5.241, 7.434], [8.464, 3.611, 5.416], [7.576, 1.488, 8.993], [6.519, 6.039, 16.065], [1.631, 9.004, 11.95], [5.224, 2.005, 12.25], [4.161, 2.634, 6.6], [5.199, 0.071, 7.749], [8.218, 5.172, 5.815], [0.951, 0.298, 6.095], [2.693, 2.35, 5.928], [10.4, 7.28, 5.816], [2.547, 5.174, 7.359], [3.906, 0.121, 8.727], [10.288, 8.814, 9.847], [8.208, 7.57, 8.715], [5.4, 6.366, 7.282], [3.919, 6.022, 5.232], [6.625, 0.3, 8.456], [1.715, 1.569, 8.257], [3.448, 2.225, 10.317], [4.995, 1.237, 6.623], [9.597, 8.398, 8.446], [3.162, 4.442, 8.687], [3.12, 7.67, 7.16], [1.366, 6.71, 5.414], [6.918, 5.574, 11.495], [3.03, 9.476, 19.271], [1.827, 9.764, 23.764], [1.828, 6.266, 23.769], [1.632, 2.393, 16.17], [4.156, 4.703, 19.664], [1.825, 2.763, 23.765], [4.38, 8.02, 19.667], [8.143, 6.311, 19.72], [4.155, 0.82, 19.657], [0.138, 6.192, 20.111], [0.534, 7.999, 18.322], [5.483, 6.255, 20.09], [5.396, 0.795, 18.087], [4.232, 4.516, 21.755], [7.854, 1.65, 12.251], [9.482, 4.521, 21.754], [2.978, 8.014, 23.34], [5.429, 9.752, 20.193], [3.009, 6.493, 19.592], [9.485, 8.014, 21.755], [7.98, 1.369, 17.948], [2.974, 1.014, 23.337], [6.753, 1.016, 21.951], [1.45, 6.124, 18.339], [0.392, 9.764, 22.235], [5.643, 6.265, 22.239], [1.309, 9.89, 18.253], [9.35, 7.966, 19.535], [9.478, 1.02, 21.752], [1.507, 4.516, 21.95], [9.518, 9.768, 23.703], [9.516, 2.768, 23.705], [7.984, 2.809, 19.929], [9.52, 6.266, 23.711], [8.116, 9.697, 19.346], [0.064, 4.582, 17.989], [0.441, 0.805, 15.54], [9.204, 4.536, 19.607], [6.757, 4.517, 21.949], [2.61, 4.23, 18.495], [2.493, 1.433, 18.841], [2.143, 10.166, 16.492], [4.228, 1.015, 21.755], [7.079, 6.265, 23.768], [4.269, 9.766, 23.713], [9.211, 1.789, 15.21], [6.61, 2.868, 18.305], [8.224, 1.016, 23.337], [0.059, 1.06, 17.989], [4.269, 6.263, 23.708], [8.228, 8.015, 23.339], [1.512, 8.015, 21.949], [2.974, 4.513, 23.339], [7.076, 2.768, 23.766], [6.759, 8.014, 21.951], [5.639, 2.767, 22.239], [7.078, 9.764, 23.765], [9.202, 1.064, 19.585], [7.899, 4.431, 17.951], [5.64, 9.764, 22.24], [0.094, 2.777, 19.999], [0.071, 9.872, 20.076], [0.389, 2.766, 22.236], [5.338, 4.601, 18.078], [8.226, 4.516, 23.338], [1.503, 1.015, 21.948], [1.205, 2.815, 18.089], [0.391, 6.266, 22.239], [5.104, 2.755, 19.959], [6.818, 6.275, 17.968], [4.234, 8.021, 21.758], [4.266, 2.765, 23.707], [2.328, 6.585, 16.701], [10.28, 7.396, 12.145], [2.175, 5.596, 14.011], [10.108, 9.636, 16.297], [8.895, 7.684, 14.615], [8.293, 4.786, 14.874], [8.569, 8.666, 16.103], [7.746, 1.25, 16.095], [8.259, 9.567, 12.104], [2.77, 1.178, 12.659], [8.676, 7.942, 12.799], [6.383, 2.526, 16.188], [1.208, 7.914, 14.639], [7.155, 9.936, 16.284], [6.644, 9.821, 18.185], [4.061, 0.948, 15.581], [5.704, 8.137, 18.133], [4.044, 5.109, 15.675]]}, "structure_after_r2SCAN": {"cell_angstrom": [10.5, 10.5, 29.0], "elements": "O Si O Si O O O Si Si Si Si O O O O O O O Si O O O O O O O O Si Si O O O Si Si Si Si O O O O O Si O Si Si O O Si O O O Si Si Si O O Si O O O O O O O O O O Si Si O O Si O O O O Hf O Hf O Hf O O O O O O O Hf O O O O Hf O Hf Hf Hf Hf Hf O O O O O O O O Hf Hf O O O O O O O O Hf Hf O O Hf O Hf O O Hf O Hf O Hf O O Hf O Hf O Hf Hf O Hf O O O O O O O Ba Ga Ga O O Ga O Ba O Ga Ba O Ba", "tags": "111000110111011110001100110111010010110011110001111000000001000001000001122112111111121221121221221122221211112111222112122222222112112122121122111111111111111111", "positions_angstrom": [[7.949, 6.288, 12.408], [3.666, 2.315, 11.875], [6.698, 2.451, 9.989], [8.991, 2.382, 6.335], [5.299, 9.043, 7.234], [9.316, 6.219, 5.249], [8.412, 7.642, 17.395], [8.856, 0.495, 11.529], [4.609, 7.704, 7.817], [2.304, 5.109, 12.487], [6.658, 2.519, 11.608], [1.82, 0.35, 10.461], [9.418, 9.768, 7.596], [10.386, 0.753, 11.924], [7.199, 5.42, 9.866], [3.121, 6.325, 11.713], [4.223, 5.129, 9.656], [3.86, 3.095, 8.122], [1.38, 1.75, 6.694], [6.755, 5.609, 5.241], [3.3, 3.781, 12.474], [4.444, 7.657, 9.462], [10.026, 8.776, 5.248], [5.055, 3.831, 5.982], [6.793, 4.07, 12.108], [8.695, 0.805, 9.923], [8.08, 2.36, 7.689], [4.274, 6.463, 10.572], [0.744, 5.328, 10.156], [1.368, 6.84, 10.025], [10.437, 7.407, 7.446], [1.185, -0.022, 13.799], [5.292, 5.45, 5.915], [2.692, 6.386, 6.266], [2.739, 1.06, 9.399], [8.342, 5.941, 8.874], [5.563, 6.433, 11.54], [9.731, 5.423, 9.601], [0.071, 2.704, 6.607], [8.96, 0.892, 5.63], [1.732, 4.262, 9.442], [1.455, 0.173, 12.098], [0.892, 4.832, 11.71], [0.745, 8.051, 10.942], [9.948, 10.167, 6.098], [8.339, 5.241, 7.434], [8.464, 3.611, 5.416], [7.575, 1.491, 8.981], [6.5, 6.106, 15.845], [1.706, 8.995, 11.866], [5.237, 2.024, 12.261], [4.161, 2.634, 6.6], [5.199, 0.071, 7.749], [8.218, 5.172, 5.815], [0.951, 0.298, 6.095], [2.693, 2.35, 5.928], [10.4, 7.28, 5.816], [2.547, 5.174, 7.359], [3.906, 0.121, 8.727], [10.319, 8.806, 9.827], [8.208, 7.57, 8.715], [5.4, 6.366, 7.282], [3.919, 6.022, 5.232], [6.625, 0.3, 8.456], [1.715, 1.569, 8.257], [3.475, 2.23, 10.298], [4.995, 1.237, 6.623], [9.597, 8.398, 8.446], [3.162, 4.442, 8.687], [3.12, 7.67, 7.16], [1.366, 6.71, 5.414], [6.913, 5.569, 11.449], [3.034, 9.525, 19.054], [1.802, 9.813, 23.509], [1.803, 6.315, 23.513], [1.681, 2.428, 15.957], [4.168, 4.751, 19.422], [1.801, 2.813, 23.509], [4.368, 8.066, 19.414], [8.146, 6.346, 19.488], [4.154, 0.871, 19.404], [0.138, 6.233, 19.865], [0.558, 8.036, 18.095], [5.485, 6.31, 19.831], [5.38, 0.838, 17.823], [4.208, 4.565, 21.5], [7.858, 1.637, 12.229], [9.457, 4.571, 21.498], [2.953, 8.064, 23.085], [5.43, 9.798, 19.938], [3.01, 6.523, 19.408], [9.461, 8.063, 21.5], [7.974, 1.41, 17.701], [2.95, 1.064, 23.082], [6.728, 1.066, 21.696], [1.489, 6.17, 18.116], [0.367, 9.813, 21.98], [5.618, 6.315, 21.984], [1.32, 9.943, 18.056], [9.35, 8.005, 19.279], [9.454, 1.07, 21.497], [1.482, 4.565, 21.695], [9.494, 9.817, 23.448], [9.492, 2.818, 23.449], [7.977, 2.866, 19.669], [9.495, 6.315, 23.455], [8.113, 9.747, 19.093], [0.09, 4.638, 17.73], [0.442, 0.855, 15.381], [9.215, 4.59, 19.342], [6.732, 4.566, 21.694], [2.631, 4.268, 18.262], [2.459, 1.474, 18.667], [2.166, 10.202, 16.317], [4.204, 1.065, 21.499], [7.054, 6.315, 23.512], [4.244, 9.816, 23.457], [9.232, 1.833, 15.014], [6.62, 2.927, 18.051], [8.199, 1.066, 23.081], [0.062, 1.125, 17.735], [4.244, 6.312, 23.453], [8.204, 8.064, 23.084], [1.487, 8.064, 21.693], [2.95, 4.563, 23.083], [7.051, 2.817, 23.51], [6.734, 8.063, 21.695], [5.614, 2.816, 21.983], [7.053, 9.814, 23.51], [9.201, 1.118, 19.325], [7.916, 4.487, 17.679], [5.615, 9.814, 21.984], [0.087, 2.834, 19.751], [0.051, 9.926, 19.829], [0.365, 2.815, 21.98], [5.353, 4.646, 17.839], [8.202, 4.566, 23.083], [1.479, 1.064, 21.693], [1.225, 2.868, 17.858], [0.367, 6.316, 21.984], [5.111, 2.797, 19.708], [6.806, 6.327, 17.735], [4.209, 8.07, 21.502], [4.241, 2.814, 23.452], [2.477, 6.668, 16.559], [10.35, 7.383, 12.092], [2.079, 5.537, 13.984], [10.107, 9.686, 16.121], [8.946, 7.666, 14.492], [8.353, 4.798, 14.751], [8.577, 8.716, 15.906], [7.741, 1.285, 15.849], [8.288, 9.562, 12.028], [2.81, 1.164, 12.617], [8.726, 7.931, 12.687], [6.399, 2.582, 15.936], [1.239, 7.923, 14.559], [7.16, 9.976, 16.042], [6.629, 9.873, 17.942], [4.059, 0.922, 15.266], [5.701, 8.188, 17.889], [4.096, 5.067, 15.47]]}, "run_times": ["melt and quench of 2 cells with the learned potential PET-MAD, 64 runs (162 atoms): 2,363 to 5,085 s each on 4 vCPUs (AMD EPYC, Intel Xeon).", "r²SCAN relaxation, 128 runs (162 atoms): 105 to 721 s each on 16 vCPUs (AMD EPYC, Intel Xeon).", "HSE06 single point, 4 runs (162 atoms): 420 to 1,134 s each on 16 vCPUs (AMD EPYC, Intel Xeon)."]}